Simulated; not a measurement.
{"material": "amorphous SiO₂/largely crystalline HfO₂ with an oxide layer of 50% Mg and 50% U", "family": "dipole layers between amorphous silica and largely crystalline hafnia", "design": {"dopant": "U", "codopant": "Mg", "share": 50}, "added_cations_1e14_per_cm2": {"Mg": 3.63, "U": 3.63}, "method": "Learned potentials made this structure. NEP89 quenched the two films, and PET-MAD relaxed them, and then, with every mass set to 25 u, melted the middle of the stack at 5000 K, held it at 3200 K for 4.5 ps, cooled it to 1400 K in 9 ps and then to 100 K, and relaxed it. r²SCAN at 500 eV (PAW, Γ point, dipole correction) then relaxed it for up to 12 steps, towards 0.12 eV/Å. Atoms tagged 0 stayed where the potentials put them, and those tagged 2 moved as one body. The undoped stacks' and crystalline oxides' values were calculated beforehand in the DFT code, with the same PAW files. A threshold shift is the vacuum step of a blank, which is the same stack with a layer of HfO₂, less this stack's.", "check_against_measurements": "This method missed its check: for six elements, differences between mean shifts were 0.32 V off, where 0.25 was allowed and predicting no change gives 0.44. That supports a large change's direction, and not its size. The other quantities are unchecked. No measured shift was compared for U.", "limits": "There is no silicon channel, gate metal or fixed charge, and the layer was put at the interface by hand. The potentials have no explicit long-range electrostatics. PET-MAD's energies favour large dipoles more than r²SCAN's do, so it probably exaggerates differences between layers. The slab's free faces can set its gap. The melt's height is fixed by an assumed volume for each oxide, which the added thickness mostly repeats.", "note": "This is one small glass. Its step scatters from glass to glass by 0.6 to 1.2 V, depending on the layer, so only the mean of many is a prediction. A state's shares are as the DFT code divides it among the atoms, and another division would give other shares.", "zero_of_the_shifts": "The blank only adds HfO₂ to HfO₂, which should shift nothing, yet its vacuum step lies 0.26 ± 0.05 V from that of the stack with no layer, for an unknown cause. So the zero of these shifts is unsure by about that much, and those from the blank were mostly more negative than the measured ones.", "threshold_shift_of_all_cells_V": {"mean": -0.366, "standard_error": 0.068, "cells": 126, "mean_from_the_stack_with_no_layer": -0.092}, "r2SCAN": {"vacuum_step_hafnia_less_silica_eV": -1.138, "slab_gap_eV": 1.686, "highest_filled_state_shares": {"Si": 0.04, "O": 0.94, "Hf": 0.0, "U": 0.0, "Mg": 0.02}, "lowest_empty_state_shares": {"Si": 0.0, "O": 0.09, "Hf": 0.0, "U": 0.91, "Mg": 0.0}, "threshold_shift_V": -0.389, "largest_force_left_eV_per_angstrom": 0.069, "dopants": {"Mg": {"effective_coordination_number": 4.27, "oxygen_bond_angstrom": 2.028, "share_of_its_oxygens_on_Si": 0.5, "share_of_its_oxygens_on_Hf": 0.31}, "U": {"effective_coordination_number": 3.75, "oxygen_bond_angstrom": 1.945, "share_of_its_oxygens_on_Si": 0.12, "share_of_its_oxygens_on_Hf": 0.44}}, "Si_O_Si_bridges": 44, "oxygens_on_one_Si": 8, "O_O_bonds": 0}, "structure_from_the_learned_potentials": {"cell_angstrom": [10.5, 10.5, 30.0], "elements": "Si Si O O Si O Si O Si Si O O O O O O Si O O Si O O Si O O O O O Si O O O O Si O O Si Si O O Si O Si Si O O Si Si O O O O O O Si O O O O O O O Si O O Si O Si Si O O Si O O O Hf Hf O Hf Hf O Hf Hf O O O O O O Hf O O O O O O O O O Hf Hf O O O Hf Hf O O O Hf O O O O Hf O Hf O O Hf Hf O Hf Hf Hf Hf O O O O O Hf O Hf O O O O O Hf O O O Hf U Mg O O O O O Mg O Mg U Mg U O O O O U O O O O O O", "tags": "101011110001111000100001101100000001100111100011101010011100011000010001112212221112122122111221222121121112122221211122121121211122221121211122111111111111111111111111", "positions_angstrom": [[0.906, 4.001, 12.053], [3.743, 7.962, 6.487], [8.537, 6.63, 15.81], [6.683, 7.696, 8.382], [9.328, 6.273, 12.178], [1.233, 7.823, 9.82], [8.13, 9.797, 16.59], [2.714, 5.627, 9.551], [7.82, 4.75, 7.54], [2.595, 2.684, 7.817], [5.491, 1.182, 6.654], [2.647, 0.684, 12.816], [5.103, 5.294, 12.833], [8.416, 9.25, 20.515], [6.173, 9.782, 10.706], [7.615, 5.301, 9.059], [2.109, 6.927, 8.797], [10.08, 1.79, 8.653], [6.148, 6.709, 10.833], [6.416, 6.373, 9.267], [4.412, 10.348, 8.616], [3.906, 3.559, 8.136], [4.159, 0.345, 7.079], [6.953, 8.753, 16.874], [6.23, 7.62, 13.436], [9.396, 4.462, 7.377], [7.837, 5.751, 12.538], [4.385, 1.109, 10.942], [6.806, 7.455, 6.771], [1.114, 6.364, 7.665], [6.284, 1.548, 9.15], [2.072, 2.208, 9.253], [2.573, 7.153, 5.635], [4.028, 4.717, 9.257], [5.128, 5.672, 8.604], [0.364, 3.561, 10.582], [10.108, 7.976, 9.878], [6.64, 1.864, 7.585], [7.368, 5.939, 6.515], [0.854, 2.538, 12.856], [1.122, 0.94, 12.42], [7.492, 0.464, 15.662], [9.542, 9.233, 12.479], [9.496, 8.738, 6.843], [3.752, 9.564, 6.187], [1.523, 3.654, 7.143], [4.201, 1.185, 12.532], [0.598, 2.133, 9.826], [4.479, 4.08, 10.655], [0.493, 5.216, 5.447], [10.395, 5.13, 12.596], [6.892, 3.44, 7.308], [8.742, 2.619, 16.362], [9.544, 8.254, 8.404], [1.056, 6.641, 6.073], [9.499, 6.647, 10.601], [9.692, 9.186, 10.872], [0.656, 0.923, 10.889], [3.296, 7.754, 8.052], [2.926, 1.389, 6.926], [8.011, 1.134, 7.187], [0.21, 10.26, 13.106], [4.059, 4.204, 12.207], [10.473, 7.84, 5.89], [5.292, 7.533, 6.155], [9.605, 1.288, 7.159], [10.063, 10.273, 6.777], [5.379, 0.359, 9.866], [0.107, 3.94, 6.439], [7.954, 8.522, 6.3], [10.096, 2.412, 6.051], [6.302, 6.356, 12.423], [0.5, 5.984, 20.837], [1.694, 2.787, 17.24], [1.871, 4.041, 22.736], [8.591, 0.54, 24.118], [4.472, 0.602, 20.278], [4.59, 7.546, 22.542], [3.344, 0.542, 24.127], [6.005, 2.292, 23.017], [0.383, 0.398, 18.964], [1.818, 6.029, 18.864], [4.621, 4.492, 16.868], [9.842, 4.044, 22.531], [5.591, 2.294, 20.916], [9.841, 0.543, 22.535], [4.64, 2.295, 24.494], [8.394, 10.433, 18.075], [4.59, 0.546, 22.539], [0.758, 5.792, 23.017], [0.136, 5.582, 17.57], [3.166, 2.311, 20.36], [2.437, 4.531, 12.259], [9.839, 7.543, 22.532], [1.87, 7.544, 22.737], [7.654, 4.187, 18.122], [9.888, 2.295, 24.491], [7.448, 9.293, 24.541], [7.448, 5.788, 24.546], [1.793, 9.357, 19.349], [6.005, 9.292, 23.019], [8.14, 7.41, 18.794], [5.659, 0.235, 18.563], [2.198, 2.292, 24.553], [4.276, 7.576, 20.446], [9.579, 0.405, 20.479], [0.317, 2.189, 20.927], [2.199, 9.293, 24.552], [0.372, 7.802, 18.787], [3.343, 7.542, 24.129], [7.12, 0.542, 22.726], [4.59, 4.05, 22.542], [1.87, 0.542, 22.739], [5.754, 9.339, 20.835], [0.757, 2.292, 23.021], [5.827, 5.748, 20.882], [6.838, 5.793, 19.076], [3.266, 5.789, 20.456], [9.889, 9.288, 24.492], [8.594, 7.539, 24.118], [10.1, 4.144, 20.399], [7.447, 2.29, 24.54], [1.578, 2.084, 19.064], [9.545, 7.455, 20.313], [0.756, 9.291, 23.02], [6.882, 9.106, 19.097], [7.12, 4.042, 22.727], [4.748, 9.239, 15.697], [0.735, 4.216, 15.158], [1.467, 4.111, 19.563], [7.117, 7.54, 22.734], [3.343, 4.042, 24.128], [9.889, 5.79, 24.488], [8.593, 4.04, 24.116], [5.542, 2.301, 16.592], [2.934, 0.46, 18.74], [4.64, 5.793, 24.503], [2.927, 7.77, 18.89], [2.197, 5.793, 24.548], [4.296, 3.98, 20.52], [5.62, 7.508, 18.972], [0.462, 9.26, 20.933], [4.642, 9.295, 24.498], [6.003, 5.79, 23.025], [5.149, 0.471, 16.07], [10.382, 3.774, 16.908], [5.216, 4.231, 18.792], [9.708, 7.668, 13.003], [9.899, 2.988, 18.68], [3.232, 9.406, 20.772], [5.227, 0.396, 13.481], [6.375, 7.381, 15.543], [4.216, 2.771, 12.931], [6.393, 9.531, 12.601], [10.23, 7.16, 16.247], [9.321, 0.486, 14.61], [1.97, 2.692, 15.14], [8.565, 5.501, 20.283], [1.413, 7.736, 16.184], [9.47, 9.302, 15.846], [3.289, 1.119, 15.579], [7.94, 2.243, 18.031], [0.476, 1.441, 15.168], [3.038, 5.38, 17.505], [3.542, 3.893, 15.23], [5.908, 5.88, 16.65], [8.266, 9.95, 13.106], [8.038, 1.704, 19.946]]}, "structure_after_r2SCAN": {"cell_angstrom": [10.5, 10.5, 30.0], "elements": "Si Si O O Si O Si O Si Si O O O O O O Si O O Si O O Si O O O O O Si O O O O Si O O Si Si O O Si O Si Si O O Si Si O O O O O O Si O O O O O O O Si O O Si O Si Si O O Si O O O Hf Hf O Hf Hf O Hf Hf O O O O O O Hf O O O O O O O O O Hf Hf O O O Hf Hf O O O Hf O O O O Hf O Hf O O Hf Hf O Hf Hf Hf Hf O O O O O Hf O Hf O O O O O Hf O O O Hf U Mg O O O O O Mg O Mg U Mg U O O O O U O O O O O O", "tags": "101011110001111000100001101100000001100111100011101010011100011000010001112212221112122122111221222121121112122221211122121121211122221121211122111111111111111111111111", "positions_angstrom": [[0.853, 4.002, 12.045], [3.743, 7.962, 6.487], [8.309, 6.654, 15.831], [6.683, 7.696, 8.382], [9.275, 6.281, 12.18], [1.22, 7.81, 9.826], [7.833, 9.792, 16.638], [2.712, 5.626, 9.548], [7.82, 4.75, 7.54], [2.595, 2.684, 7.817], [5.491, 1.182, 6.654], [2.579, 0.755, 12.828], [5.034, 5.331, 12.827], [8.021, 9.272, 20.521], [6.147, 9.799, 10.719], [7.615, 5.301, 9.059], [2.109, 6.927, 8.797], [10.08, 1.79, 8.653], [6.133, 6.717, 10.828], [6.416, 6.373, 9.267], [4.412, 10.348, 8.616], [3.906, 3.559, 8.136], [4.159, 0.345, 7.079], [6.659, 8.742, 16.92], [6.108, 7.664, 13.41], [9.396, 4.462, 7.377], [7.78, 5.791, 12.566], [4.353, 1.114, 10.948], [6.806, 7.455, 6.771], [1.114, 6.364, 7.665], [6.284, 1.548, 9.15], [2.072, 2.208, 9.253], [2.573, 7.153, 5.635], [4.028, 4.717, 9.257], [5.128, 5.672, 8.604], [0.346, 3.567, 10.563], [10.093, 7.97, 9.881], [6.64, 1.864, 7.585], [7.368, 5.939, 6.515], [0.742, 2.541, 12.852], [1.048, 0.944, 12.418], [7.187, 0.353, 15.58], [9.51, 9.229, 12.477], [9.496, 8.738, 6.843], [3.752, 9.564, 6.187], [1.523, 3.654, 7.143], [4.141, 1.222, 12.533], [0.596, 2.139, 9.82], [4.453, 4.077, 10.66], [0.493, 5.216, 5.447], [10.339, 5.13, 12.578], [6.892, 3.44, 7.308], [8.472, 2.461, 16.38], [9.544, 8.254, 8.404], [1.056, 6.641, 6.073], [9.458, 6.653, 10.608], [9.66, 9.175, 10.874], [0.626, 0.927, 10.879], [3.296, 7.754, 8.052], [2.926, 1.389, 6.926], [8.011, 1.134, 7.187], [0.189, 10.226, 13.086], [4.017, 4.217, 12.205], [10.473, 7.84, 5.89], [5.292, 7.533, 6.155], [9.605, 1.288, 7.159], [10.063, 10.273, 6.777], [5.362, 0.372, 9.872], [0.107, 3.94, 6.439], [7.954, 8.522, 6.3], [10.096, 2.412, 6.051], [6.24, 6.388, 12.424], [0.113, 5.965, 20.856], [1.296, 2.695, 17.237], [1.458, 4.01, 22.764], [8.177, 0.509, 24.146], [4.066, 0.571, 20.299], [4.176, 7.515, 22.57], [2.93, 0.511, 24.155], [5.591, 2.26, 23.045], [-0.016, 0.372, 19.004], [1.479, 5.974, 18.863], [4.349, 4.454, 16.872], [9.428, 4.013, 22.559], [5.219, 2.241, 20.94], [9.427, 0.512, 22.563], [4.226, 2.264, 24.522], [7.98, 10.529, 18.092], [4.176, 0.515, 22.567], [0.344, 5.761, 23.045], [-0.152, 5.582, 17.508], [2.819, 2.346, 20.312], [2.388, 4.51, 12.263], [9.425, 7.512, 22.56], [1.457, 7.513, 22.765], [7.368, 4.282, 17.94], [9.475, 2.264, 24.52], [7.035, 9.262, 24.569], [7.034, 5.757, 24.574], [1.405, 9.321, 19.38], [5.591, 9.261, 23.047], [7.767, 7.408, 18.873], [5.232, 0.168, 18.568], [1.784, 2.261, 24.581], [3.896, 7.535, 20.465], [9.173, 0.417, 20.504], [-0.06, 2.164, 20.94], [1.785, 9.262, 24.58], [-0.008, 7.777, 18.78], [2.929, 7.511, 24.157], [6.706, 0.511, 22.754], [4.176, 4.019, 22.57], [1.456, 0.511, 22.767], [5.352, 9.301, 20.853], [0.344, 2.261, 23.049], [5.462, 5.706, 20.909], [6.523, 5.774, 19.128], [2.916, 5.72, 20.445], [9.476, 9.257, 24.52], [8.18, 7.508, 24.146], [9.722, 4.117, 20.444], [7.033, 2.259, 24.568], [1.191, 2.054, 19.094], [9.198, 7.47, 20.338], [0.343, 9.26, 23.048], [6.486, 9.086, 19.13], [6.707, 4.011, 22.755], [4.536, 9.175, 15.588], [0.432, 4.146, 15.167], [1.036, 4.086, 19.549], [6.703, 7.509, 22.762], [2.929, 4.011, 24.156], [9.475, 5.758, 24.517], [8.179, 4.008, 24.144], [5.353, 2.248, 16.603], [2.527, 0.431, 18.809], [4.226, 5.762, 24.531], [2.554, 7.732, 18.924], [1.783, 5.762, 24.576], [4.013, 3.954, 20.525], [5.258, 7.452, 18.992], [0.052, 9.216, 20.95], [4.228, 9.264, 24.526], [5.589, 5.759, 23.053], [4.927, 0.416, 16.035], [10.026, 3.759, 16.9], [5.011, 4.173, 18.792], [9.666, 7.665, 13.031], [9.492, 3.009, 18.675], [2.834, 9.36, 20.807], [5.119, 0.402, 13.511], [5.917, 7.494, 15.514], [4.227, 2.799, 12.938], [6.324, 9.55, 12.613], [9.998, 7.166, 16.195], [9.062, 0.465, 14.649], [1.688, 2.634, 15.171], [8.191, 5.443, 20.289], [1.183, 7.72, 16.221], [9.229, 9.338, 15.979], [3.079, 1.032, 15.676], [7.557, 2.318, 18.04], [0.24, 1.374, 15.116], [2.755, 5.262, 17.582], [3.258, 3.807, 15.256], [5.489, 5.903, 16.503], [8.219, 9.934, 13.094], [7.699, 1.805, 19.969]]}, "run_times": ["melt and quench of 2 cells with the learned potential PET-MAD, 64 runs (168 atoms): 2,465 to 4,937 s each on 4 vCPUs (AMD EPYC, Intel Xeon).", "r²SCAN relaxation, 128 runs (168 atoms): 427 to 2,432 s each on 16 vCPUs (AMD EPYC, Intel Xeon).", "HSE06 single point, 4 runs (168 atoms): 837 to 1,033 s each on 16 vCPUs (AMD EPYC)."]}